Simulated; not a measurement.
{"formula": "BaRuSb2", "space_group": "Cmcm", "property": "electric field gradients and quadrupole couplings", "method": {"name": "r²SCAN+rVV10", "program": "dft", "known_error": "In our tests on 74 crystals, 83 quadrupole couplings of various elements lay typically 10% from the measured ones, and within 25% four times in five, though small ones can be far off."}, "notes": ["The gradients are for atoms at rest. Vzz is the tensor's principal value of largest size. A coupling is the size of eQVzz/h, for the isotope's tabulated quadrupole moment Q (Stone, IAEA, INDC(NDS)-0833, 2021). A site's number counts its element's sites in the structure's order.", "Spin–orbit coupling is left out, which can move the gradients at and beside Sb. In our tests it moved some heavy elements' by next to nothing, and Bi's in Bi₂Se₃ by over half."], "caution": "Some of these results are doubtful; see the notes after them.", "structure": {"cell": {"a": 4.818, "b": 18.463, "c": 4.872}, "sites": [["Ba", "4c", 0, 0.1061, 0.25], ["Ru", "4c", 0, 0.3124, 0.25], ["Sb", "4c", 0, 0.45, 0.25], ["Sb", "4c", 0, 0.7486, 0.25]], "relaxed_in": "r²SCAN+rVV10", "starting_structure": "a calculated one from the Alexandria database"}, "values": {"sites": {"Ba": {"Vzz_1e21_V_per_m2": 2.52, "asymmetry": 0.3, "isotope": "137Ba", "quadrupole_coupling_size_MHz": 14.4, "highest_NQR_line_MHz": 7.3}, "Ru": {"Vzz_1e21_V_per_m2": 0.97, "asymmetry": 0.09, "isotope": "101Ru", "quadrupole_coupling_size_MHz": 10.8, "highest_NQR_line_MHz": 3.24}, "Sb1": {"Vzz_1e21_V_per_m2": 26.8, "asymmetry": 0.53, "Vzz_axis": "along c", "isotope": "121Sb", "quadrupole_coupling_size_MHz": 352, "highest_NQR_line_MHz": 101}, "Sb2": {"Vzz_1e21_V_per_m2": -9.55, "asymmetry": 0.26, "Vzz_axis": "along b", "isotope": "121Sb", "quadrupole_coupling_size_MHz": 125, "highest_NQR_line_MHz": 37.1}}}, "ground_state": {"method": "r²SCAN+rVV10", "program": "dft", "energy_above_hull_meV_per_atom": 86, "magnetic_order": "none"}, "notes_on_the_results": {"notes": ["By Löwdin's projections, Sb1's p orbital along the axis of Vzz holds 0.99 electrons, and the two across it 1.21 each on average; Sb2's p orbital along the axis of Vzz holds 1.20 electrons, and the two across it 1.05 each on average. These counts move charge from anions to cations, so they compare only between sites with like neighbours, and to about 0.03 electron. In our tests such counts followed large changes of a gradient, but not always those of about 10%.", "At Ba and Ru, a coarser mesh of k-points may change the gradient by up to a quarter, or by 0.04 × 10²¹ V/m² where it is small."]}, "run_times": {"this_property": ["r²SCAN+rVV10 single point with electric field gradients, 2 runs (8 atoms): 9 s (1,080 k-points) and 18 s (1,944 k-points) on 16 vCPUs (AMD EPYC).", "r²SCAN+rVV10 single point (8 atoms, 400 k-points): 46 s on 4 vCPUs (Intel Xeon).", "Together these used 10 vCPU-minutes."]}}